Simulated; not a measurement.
{"formula": "TaV2", "space_group": "Fd-3m", "property": "relaxed structure and ground state", "method": {"name": "PBE+D3", "program": "dft", "in_general": "The crystal is relaxed with density functional theory in a plane-wave PAW code, using PBE+D3, with spin. That is PBE, a GGA functional, with the D3(BJ) correction for dispersion forces. DFT starts from a learned potential's guess (PET-MAD or PET-OMat) where that lies near the starting structure, and from the starting structure too where the guess goes far. A few collinear magnetic orders are tried wherever a moment survives, and the relaxation keeps the starting symmetry unless such an order lowers it. All this is at 0 K, for perfectly ordered crystals, without zero-point energy, spin–orbit coupling or a Hubbard U."}, "values": {"volume_Å3_per_atom": 14.57, "density_g_per_cm3": 10.75, "formation_energy_eV_per_atom": -0.102, "band_gap_eV": 0.0, "magnetic_order": "none"}, "structure": {"origin_choice": 2, "cell": {"a": 7.045}, "sites": [["Ta", "8a", 0.125, 0.125, 0.125], ["V", "16d", 0.5, 0.5, 0.5]], "relaxed_in": "PBE+D3", "starting_structure": "a measured one from the Crystallography Open Database", "before_relaxation": {"space_group": "Fd-3m", "origin_choice": 2, "cell": {"a": 7.16}, "sites": [["Ta", "8a", 0.125, 0.125, 0.125], ["V", "16d", 0.5, 0.5, 0.5]]}}, "measured": ["Measured at an unlisted temperature: a = 7.160 Å (Vestnik Moskovskogo Universiteta, Khimiya 11, 696, 1970; COD 1527465). The relaxed volume is 4.7% smaller."], "notes_on_the_results": {"notes": ["Relaxed TaV₂: space group Fd-3m, 6 atoms in the primitive cell, 14.57 Å³ per atom, 10.75 g/cm³", "Neighbours: Ta has 12 V at 2.92 Å and 4 Ta at 3.05 Å. V has 6 V at 2.49 Å and 6 Ta at 2.92 Å [icosahedron].", "Formation energy: −0.102 eV per atom, from bcc Ta (space group Im-3m) and bcc V (space group Im-3m).", "Magnetism: no moments. No lower state came from starting with parallel or opposed spins.", "Band gap (PBE+D3): none, so it is a metal. The density of states at the Fermi level, averaged over about 0.1 eV, is 1.72 per eV per atom."]}, "run_times": {"this_calculation": ["PBE+D3 single point, 12 runs: from 4 s (6 atoms, 5×5×5 k-mesh, spin-polarised) to 26 s (12 atoms, 216 k-points, spin-polarised, light settings) on 4 vCPUs, summing to 1.8 min.", "PBE+D3 relaxation (6 atoms, 432 k-points, 5 steps): 6 s on 4 vCPUs (Intel Xeon).", "PBE+D3 single point with band energies (6 atoms, 8×8×8 k-mesh, bands at 96 k-points): 6 s on 4 vCPUs (Intel Xeon).", "s-dftd3, D3 dispersion energies at several volumes (6 atoms): 1 s on 4 vCPUs (Intel Xeon).", "Together these used 7.9 vCPU-minutes."]}}